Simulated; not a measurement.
{"formula": "PtF4", "space_group": "Fdd2", "property": "surface energy and band edges", "of": {"face": "(1 0 1)", "terminations": ["F, with 2 F at 1.12 Å beneath it as cut", "F, with Pt at 0.68 Å beneath it as cut"]}, "method": {"name": "r²SCAN on a slab", "program": "dft"}, "notes": ["The cut parts a slightly buckled plane of atoms, and a face that ends in the whole plane can have very different values.", "The cut breaks 3.8 Pt–F (2.04 Å) bonds per nm², for the two new faces together.", "The slab's two sides differ, so its energy and stress are their means, and any pair of numbers is in the order of the terminations.", "The slab is bare and stoichiometric. A learned potential (PET-OMat) chose its cut.", "The values leave out spin–orbit coupling.", "The remaining notes are on the crystal's structure and ground state.", "In our tests on compounds of Rh, Ir, Pd, Pt or Au with oxygen or a halogen, the gap in r²SCAN was typically 30 to 50% narrower than HSE06's, which may itself be too wide.", "With spin–orbit coupling a gap in r²SCAN is usually too narrow, so it needn't be nearer the real one than the gap without."], "caution": "Some of these results are doubtful; see the notes after them.", "structure": {"cell": {"a": 9.289, "b": 9.564, "c": 5.739}, "sites": [["Pt", "8a", 0, 0, 0], ["F", "16b", 0.1181, 0.0858, 0.7768], ["F", "16b", 0.1199, 0.0878, 0.2601]], "relaxed_in": "r²SCAN", "starting_structure": "a measured one from the Crystallography Open Database", "slab": {"atoms": 80, "thickness_A": 19.5, "surface_cell": {"a": 5.46, "b": 9.56, "gamma": 90.0}}}, "values": {"mean_surface_energy_J_per_m2": null, "ionisation_energy_eV": null, "electron_affinity_eV": null}, "ground_state": {"method": "r²SCAN", "program": "dft", "energy_above_hull_meV_per_atom": 0, "magnetic_order": "none"}, "notes_on_the_results": {"notes": ["As cut, the slab has an electric field inside, from a polar cut or from charge that passes between its sides, and it wasn't relaxed. Another termination of this face needn't have one. Such a field tilts a slab's levels, and makes its energy depend on its thickness. So its figures are unreliable, and none is given as a value."], "on_the_method": {"known_error": "None applies, since it gives no value."}}, "run_times": {"this_property": ["The learned potential PET-OMat, first guess at the structure, which DFT may not use (10 atoms): 9 s on 4 vCPUs (Intel Xeon).", "The learned potential PET-OMat, screening and relaxations of candidate slabs, 6 runs (at most 128 atoms): from 69 s (1 face) to 12 min (13 faces) on 16 vCPUs, summing to 23 min.", "r²SCAN single point, 24 runs: from 20 s (60 atoms, 6 k-points, cell with vacuum) to 8.7 min (100 atoms, 63 k-points, cell with vacuum) on 16 vCPUs (AMD EPYC), summing to 46 min.", "r²SCAN single point, 8 runs: from 9 s (10 atoms, 96 k-points) to 44 s (20 atoms, 160 k-points) on 4 vCPUs (AMD EPYC), summing to 2.5 min.", "r²SCAN relaxation in a fixed cell, 2 runs (cell with vacuum): 42 s (60 atoms, 6 k-points, 7 steps) and 3.2 min (100 atoms, 12 k-points, 8 steps) on 16 vCPUs (AMD EPYC).", "r²SCAN single point with band energies (100 atoms, 20 k-points, bands at 22 k-points, cell with vacuum): 3.9 min on 16 vCPUs (AMD EPYC).", "r²SCAN single point with band energies, 2 runs (10 atoms, bands at 1 k-point): 8 s (4×4×4 k-mesh) and 9 s (105 k-points) on 4 vCPUs (AMD EPYC).", "HSE06 single point with band energies (10 atoms, 105 k-points, bands at 3 k-points): 31 s on 16 vCPUs (AMD EPYC).", "HSE06 single point (60 atoms, 6 k-points, cell with vacuum): 25 min on 16 vCPUs (AMD EPYC).", "Together these used 28 vCPU-hours.", "These runs were for 8 cuts of its faces together."]}}